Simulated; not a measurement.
{"formula": "BaNi(CO3)2", "space_group": "R-3m", "property": "refractive index and optical absorption", "method": {"name": "r²SCAN+U by independent particles, moved to HSE06's gap, without excitons, local fields, phonons or spin–orbit coupling", "program": "dft", "known_error": "We have no test on magnets, and in our tests on 54 other crystals with direct gaps over 1.2 eV, it missed the refractive index measured below the gap by 3% on average."}, "notes": ["In a magnet one shift for all transitions is crude, and those within an ion's own shell, which colour many such crystals, are missing.", "The onsets share the error of HSE06's gap. In our tests on 44 magnetic insulators of 3d metals, HSE06 missed the measured gap, mostly an edge of absorption, by 0.7 eV on average, and was usually too wide.", "The remaining notes are on the crystal's structure and ground state.", "A non-collinear magnetic order, of which none was calculated, may be lower.", "In our tests on oxides of divalent Mn or Ni, the gap in r²SCAN with a U was mostly too narrow, by up to 1.8 eV.", "r²SCAN+U can choose the wrong magnetic order, or give one to a crystal that really has none."], "caution": "Some of these results are doubtful; see the notes after them.", "structure": {"cell": {"a": 5.01, "c": 16.669}, "sites": [["Ba", "3a", 0, 0, 0], ["Ni", "3b", 0, 0, 0.5], ["C", "6c", 0, 0, 0.24], ["O", "18h", 0.1479, 0.8521, 0.2433]], "relaxed_in": "r²SCAN+U (U = 2.4 eV on Ni)", "starting_structure": "a calculated one from the Alexandria database"}, "values": {"refractive_index_at_long_wavelengths": 1.71, "electronic_permittivity": 2.93, "refractive_index_at_589_nm": 1.73, "refractive_index_at_589_nm_by_polarisation": {"across c": 1.79, "along c": 1.59}, "birefringence_at_long_wavelengths": 0.19, "birefringence_at_589_nm": 0.202, "abbe_number": 55, "onset_of_direct_absorption_at_1_per_μm_eV": 5.45, "onset_above_band_gap_eV": 0.56, "onset_of_direct_absorption_at_10_per_μm_eV": 6.12, "direct_absorption_at_589_nm_per_μm": 0, "efficiency_of_an_ideal_solar_cell_0.5_μm_thick_by_direct_absorption_percent": 0.0}, "ground_state": {"method": "r²SCAN+U", "program": "dft", "energy_above_hull_meV_per_atom": 41, "magnetic_order": "antiferromagnetic"}, "notes_on_the_results": {"notes": ["Every transition is moved up by 1.33 eV, which makes the least direct gap 5.06 eV, as in HSE06. The band gap in HSE06 is 4.89 eV, and without phonons nothing is absorbed between the two.", "The transition across r²SCAN+U's least direct gap is forbidden or nearly so: its Kane energy 2|p|²/m is under 0.01 eV. The first transition at that point whose mean Kane energy is 1 eV or more lies 2.90 eV higher.", "Direct absorption that is under 1 per μm, but can still matter in a thick piece, begins at the least direct gap of 5.06 eV.", "Some polarisation reaches 1 per μm at 5.36 eV, and at 6.22 eV all of them do, a spread of 0.86 eV. By axis, it is first reached at 5.41 eV across c and 6.21 eV along c.", "Up to 12 eV, the mean ε₂, smoothed by 0.1 eV, has peaks of 1.2 at 6.9 eV and 3.3 at 9.7 eV.", "The order of its spins splits polarisations that the given structure makes alike, so the spread of the onsets is unsure, and the birefringence may owe something to that order."]}, "run_times": {"this_property": ["HSE06 single point with band energies (20 atoms, 24 k-points, bands at 6 k-points, spin-polarised): 43 s on 16 vCPUs (AMD EPYC).", "r²SCAN+U single point with independent-particle optics, 2 runs (20 atoms, 160 k-points, spin-polarised): 26 s (1 k-point for the optics, 53 empty bands) and 14 min (75 empty bands, k·p interpolation between the k-points) on 16 vCPUs (AMD EPYC).", "Together these used 4.0 vCPU-hours."]}}